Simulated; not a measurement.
{"formula": "K2YPaS4", "space_group": "P2/m", "property": "magnetic ground state among collinear orders", "method": {"name": "r²SCAN+rVV10", "program": "dft", "known_error": "On compounds of Ce, Yb and the actinides in our tests, it told rightly whether a magnet has a net moment or is an antiferromagnet in 29 of 41, and gave moments to 30 of 43 that have no magnetic order. Its competing phases and elements may have used any of our builds. Put on one zero, their energies agreed within 0.13 meV per atom in nine of ten, but about one magnetic run in fifty ended in another state."}, "notes": ["The moments are spins alone, and a site's is that within a sphere whose radius is about 0.4 of its atom's shortest bond.", "The values with spin–orbit coupling rest on a further run, with no atom moved and the spins started along c. All the others leave it out.", "Few compounds of Pa have been made, so a missing competing phase is likelier than usual.", "A partly filled 5f shell has several states in r²SCAN, and a calculation can end in one that is up to 0.1 eV per atom above the lowest, with another gap and another ranking of the magnetic orders.", "The moments on protactinium are the spins alone, without the orbital moment, which opposes the spin and is usually as large or larger. The real moments on protactinium, and their order, may be quite different, or they may vanish.", "r²SCAN puts the filled 5f levels of protactinium too high and the empty ones too low, which can close a gap.", "r²SCAN+rVV10 can give a metal moments that are too large, or that the real one lacks, and can choose the wrong order."], "caution": "Some of these results are doubtful; see the notes after them.", "structure": {"cell": {"a": 7.025, "b": 4, "c": 7.68, "beta": 107.39}, "sites": [["K", "1a", 0, 0, 0], ["K", "1e", 0.5, 0.5, 0], ["Y", "1f", 0, 0.5, 0.5], ["Pa", "1g", 0.5, 0, 0.5], ["S", "2m", 0.2339, 0, 0.7069], ["S", "2n", 0.2597, 0.5, 0.2899]], "relaxed_in": "r²SCAN+rVV10", "starting_structure": "a calculated one from the Alexandria database"}, "values": {"magnetic_order": "antiferromagnetic", "kind_of_order_is_decided_in_this_method": true, "net_moment_μB_per_formula_unit": 0.0, "site_moments_μB": {"Y": [0.06, -0.06], "Pa": [1.21, -1.21]}, "with_spin_orbit": {"sizes_of_spin_moments_μB": {"Pa": 1.11}}, "without_it_on_the_same_k_points": {"sizes_of_spin_moments_μB": {"Pa": 1.21}}, "list_of_orders": [{"order": "the ground state's order (spins opposed in none of the Pa–Pa pairs at 4.00 Å, none at 7.03 Å and all at 7.68 Å)", "energy_meV_per_magnetic_atom": -7.7}, {"order": "parallel spins", "energy_meV_per_magnetic_atom": 0}, {"order": "spins opposed in none of the Pa–Pa pairs at 4.00 Å, all at 7.03 Å and none at 7.68 Å", "energy_meV_per_magnetic_atom": 12.7}, {"order": "spins opposed in none of the Pa–Pa pairs at 4.00 Å, all at 7.03 Å and half at 7.68 Å", "energy_meV_per_magnetic_atom": 13.9}, {"order": "spins opposed in all of the Pa–Pa pairs at 4.00 Å, all at 7.03 Å and none at 7.68 Å", "energy_meV_per_magnetic_atom": 115}]}, "ground_state": {"method": "r²SCAN+rVV10", "program": "dft", "energy_above_hull_meV_per_atom": 51}, "notes_on_the_results": {"notes": ["By their coarse meshes of k-points, the list's energies can be several meV off.", "Spins are parallel out to 7.03 Å, and opposed in all of the Pa–Pa pairs at 7.68 Å and in none at 8.00 Å. The spins form alternating (001) layers, 7.3 Å apart.", "This is the lowest state found from ten collinear starts. The list's distances and energies, per Pa, are from rougher runs with fewer k-points, on the structure relaxed from parallel spins. With the full k-points, and relaxed only where that promised a gain, this state lies 7.1 meV per Pa below parallel spins. Relaxing this order promised next to no gain, so its structure is the one to which the parallel start relaxed. The list leaves out further states, from +15.4 up."]}}